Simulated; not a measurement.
{"formula": "Sr5V3O12F", "space_group": "P6_3/m", "property": "point defect", "of": {"defect": "F vacancy"}, "method": {"name": "DD-RSH-CAM supercell at one k-point, with the atoms held where r²SCAN left them after a search in PBEsol, and corrected for its size", "program": "Our DFT code for the hybrid's energies, with VASP 6.6.1 for the search and the defect's orbitals, our DFT code for the band gap and the permittivities, and pydefect 0.10.1 for the correction", "known_error": "Seven anion vacancies' levels were 0.2 eV from measured ones on average. Those checks against measurement, and any on this hybrid's levels in the notes, took its energies from VASP, and weren't repeated with our DFT code's, which are used here."}, "notes": ["Charges from +1 to −1 were calculated, in a supercell of 84 atoms whose images lie 10.0 Å apart. There, at one mean-value k-point, away from Γ, VASP relaxed six defect structures with PBEsol, and then, with r²SCAN, the best at each charge that the defect held. A relaxation stops, often at its first step in the second functional, once it is predicted to gain under 4 meV more in the first or 8 meV in the second, and that gain is counted. One that runs out of steps may have up to 50 meV left. The size correction (after Kumagai and Oba) uses a static permittivity of 8.3 to 10.6 by axis.", "The remaining notes are on the crystal's structure and ground state.", "In our tests on thirteen oxides of pentavalent V, the gap in r²SCAN was from 13% narrower than the measured one to 30% wider, and more often wider."], "caution": "Some of these results are doubtful; see the notes after them.", "structure": {"cell": {"a": 10.008, "c": 7.43}, "sites": [["Sr", "4f", "1/3", "2/3", 0.0011], ["Sr", "6h", 0.0097, 0.2494, 0.25], ["V", "6h", 0.3991, 0.3678, 0.25], ["O", "6h", 0.1656, 0.6825, 0.25], ["O", "6h", 0.5297, 0.1268, 0.25], ["O", "12i", 0.0918, 0.3411, 0.5675], ["F", "2a", 0, 0, 0.25]], "relaxed_in": "r²SCAN", "starting_structure": "a calculated one from the Materials Project"}, "values": {"host_band_gap_eV": 7.93, "stable_charges": [1, 0], "transition_levels": [{"charges": "+1/0", "above_valence_band_eV": 5.65, "below_conduction_band_eV": 2.29}]}, "ground_state": {"method": "r²SCAN", "program": "our DFT code", "energy_above_hull_meV_per_atom": 0, "magnetic_order": "none"}, "notes_on_the_results": {"notes": ["VASP then ran DD-RSH-CAM on two of the defect's structures and on the perfect cell, with the atoms held. Those are the states that were stable in r²SCAN or might become so, and the hybrid hasn't tested any other charge. The valence-band top is the perfect cell's highest level, moved by r²SCAN's step from its k-point to the true top, and the gap of 7.9 eV is DD-RSH-CAM's by our DFT code. DD-RSH-CAM's share of exact exchange falls from 100% at short range to 31% at long range, which is the inverse of the crystal's electronic permittivity, and is half way between at 0.4 Å. Where a band edge is made of d levels whose shell isn't full, DD-RSH-CAM's gap can be far too wide: by 1 to 3 eV in the monoxides from MnO to NiO (Liu et al., 2020, J. Phys.: Condens. Matter 32, 015502). In our tests it is 0.7 eV too wide in TiO₂, whose shell is empty, and in LiCoO₂, whose cobalt has no moment, it is 6.5 eV where HSE06 gives 4.2. Our DFT code then ran each of VASP's DD-RSH-CAM supercells again, with its own PAW files, starting from VASP's spins, and sought no other spin. The hybrid's energies and forces, the potentials for its size corrections and the perfect cell's levels are all our DFT code's. VASP's runs give only the shapes and heights of the defect's orbitals, which decide whether a state counts, and the atoms' shares of the spin.", "As the Fermi level rises through the gap, the defect's charge goes from +1 to 0. (+1/0) lies 5.65 eV above the valence-band top and 2.29 eV below the conduction-band bottom. No negative state was found to be stable in the gap.", "Counting from the valence-band top, the study from r²SCAN's energies, in HSE06's gap of 5.7 eV, has (+1/0) at 4.69 eV. That puts (+1/0) 0.97 eV below HSE06's conduction-band bottom.", "At a charge of +1, its 3 nearest Sr (at first 2.45 Å away) move about 0.25 Å outwards. At a charge of 0, with one unpaired electron and 95% of the atoms' spin on one V, its 3 nearest Sr (at first 2.45 Å away) move about 0.25 Å outwards.", "At a charge of 0, DD-RSH-CAM leaves a force of 3.4 eV/Å, net of any in the perfect cell, on an atom, so that state might gain up to some tenths of an eV by relaxing."]}, "run_times": {"this_property": ["Our DFT code, r²SCAN DFPT permittivity and Born charges with their ground state (42 atoms, 3×3×3 k-mesh, further k-points of its own for the field's response): 39 s on 16 vCPUs (AMD EPYC).", "Our DFT code, RPA@r²SCAN dielectric matrix at one q-point with its ground state (42 atoms, 2 k-points, 2,689 empty bands, 100 eV screening cutoff): 3.2 min on 16 vCPUs (AMD EPYC).", "Our DFT code, DD-RSH-CAM single point (42 atoms, 12 k-points): 4.1 min on 16 vCPUs (Intel Xeon).", "Our DFT code, DD-RSH-CAM's screened stand-in single point with band energies (42 atoms, 12 k-points, bands at 6 k-points): 6.2 min on 16 vCPUs (Intel Xeon).", "Our DFT code, r²SCAN single point (42 atoms, 3×3×3 k-mesh): 19 s on 4 vCPUs (AMD EPYC).", "Our DFT code, HSE06 single point with band energies (42 atoms, 12 k-points, bands at 6 k-points): 4.7 min on 16 vCPUs (AMD EPYC).", "Our DFT code, r²SCAN single point with band energies (42 atoms, 36 k-points, bands at 4 k-points): 13 s on 16 vCPUs (AMD EPYC).", "Our DFT code, r²SCAN DFPT Γ-point phonons, permittivity and Born charges with their ground state (42 atoms, 3×3×3 k-mesh, further k-points of its own for the field's response): 3.0 min on 16 vCPUs (AMD EPYC).", "pydefect, finite-size charge corrections, 8 runs: 2 to 6 s each on 4 vCPUs, summing to 23 s.", "Our DFT code, DD-RSH-CAM single point of a supercell, 3 runs (1 k-point): from 5.7 min (83 atoms) to 26 min (83 atoms, spin-polarised) on 4 vCPUs (Intel Xeon), summing to 46 min.", "Its runs, timed or not, include those on the perfect crystal, and the semilocal search for the defect's structures."]}}